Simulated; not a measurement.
{"formula": "ZrSe2", "space_group": "P-3m1", "property": "relaxed structure and ground state", "method": {"name": "optB86b-vdW", "program": "VASP 6.6.1", "in_general": "The crystal is relaxed with density functional theory in VASP, a plane-wave PAW code, using optB86b-vdW, a nonlocal van der Waals functional, with spin. DFT starts from a learned potential's guess (PET-MAD or PET-OMat) where that lies near the starting structure, and from the starting structure too where the guess goes far. A few collinear magnetic orders are tried wherever a moment survives, and the relaxation keeps the starting symmetry unless such an order lowers it. All this is at 0 K, for perfectly ordered crystals, without zero-point energy, spin–orbit coupling or a Hubbard U. VASP gives the energies, forces and stresses, and our own optimiser moves the atoms and the cell, with the stress corrected for the finite cutoff."}, "values": {"volume_Å3_per_atom": 25.14, "density_g_per_cm3": 5.49, "formation_energy_eV_per_atom": -1.37, "band_gap_eV": 0.19, "least_direct_gap_eV": 1.04, "magnetic_order": "none"}, "structure": {"cell": {"a": 3.762, "c": 6.156}, "sites": [["Zr", "1a", 0, 0, 0], ["Se", "2d", "1/3", "2/3", 0.2593]], "relaxed_in": "optB86b-vdW", "starting_structure": "a calculated one from the Materials Project", "before_relaxation": {"space_group": "P-3m1", "cell": {"a": 3.811, "c": 6.4}, "sites": [["Zr", "1a", 0, 0, 0], ["Se", "2d", "1/3", "2/3", 0.2441]]}}, "notes_on_the_results": {"notes": ["Relaxed ZrSe₂: space group P-3m1, 3 atoms in the primitive cell, 25.14 Å³ per atom, 5.49 g/cm³", "Neighbours: Zr has 6 Se at 2.70 Å [ZrSe₆ octahedron]. Se has 3 Zr at 2.70 Å. The shortest Zr–Zr distance is 3.76 Å.", "The strongest bonds, judged by their lengths, form layers, and the shortest contact between those is Se–Se at 3.67 Å.", "Formation energy: −1.370 eV per atom, from hcp Zr (space group P6_3/mmc) and trigonal Se (space group P3_121).", "Magnetism: no moments survive from a start with parallel spins.", "Band gap (optB86b-vdW): 0.19 eV, indirect, from Γ to L. The least direct gap is 1.04 eV, at Γ."]}, "run_times": {"this_calculation": ["VASP, optB86b-vdW single point, 2 runs (3 atoms): 16 s (75 k-points, spin-polarised, light settings) and 35 s (288 k-points) on 16 vCPUs (AMD EPYC).", "The learned potential PET-OMat, finite-difference Hessian to precondition DFT's relaxation, 2 runs (3 atoms): 10 to 11 s each on 4 vCPUs (AMD EPYC).", "VASP, optB86b-vdW relaxation, 2 runs (3 atoms): 56 s (288 k-points, 3 steps) and 88 s (144 k-points, 6 steps) on 16 vCPUs.", "VASP, optB86b-vdW single point with band energies (3 atoms, 288 k-points, bands at 248 k-points): 40 s on 16 vCPUs (AMD EPYC).", "Together these used 64 vCPU-minutes."]}}